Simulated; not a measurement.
{"formula": "Pb3In2Br8", "space_group": "C2/m", "property": "relaxed structure and formation energy", "method": {"name": "r²SCAN+rVV10", "program": "dft"}, "notes": ["A learned potential took the relaxation's first steps, and DFT finished it. No distortion of lower symmetry was looked for, except any that an order of spins or orbitals brings, so the crystal may be unstable against one.", "The values with spin–orbit coupling rest on a further run, with no atom moved. All the others leave it out. In our tests on four compounds of Pb, formation energies lay 0.12 eV per atom below measured enthalpies on average without the coupling, and 0.03 below with it.", "The hull is built from a list of measured and predicted phases of these elements, in the same method. Most of those were relaxed by a learned potential and then loosely by DFT, which in a few left the potential's cell as it was.", "Without spin–orbit coupling, which lowers free atoms of Tl, Pb, Bi and Po, the cohesive energy is too high.", "A label such as Pb1 counts that element's sites, in the structure's order.", "The formation energy is relative to fcc Pb, fcc In and solid Br₂.", "Our list of phases has no other structure of this formula, so none was compared.", "Without spin–orbit coupling, the gap in r²SCAN+rVV10 of a halide of Tl or Pb is typically about 10% too narrow.", "With spin–orbit coupling a gap in r²SCAN+rVV10 is usually too narrow, so it needn't be nearer the real one than the gap without."], "values": {"formation_energy_eV_per_atom": -0.895, "energy_above_hull_meV_per_atom": 71, "cohesive_energy_eV_per_atom": 2.93, "band_gap_eV": 2.44, "gap_is_direct": false, "least_direct_gap_eV": 2.54, "density_g_per_cm3": 4.98, "volume_Å3_per_atom": 38.23, "magnetic_order": "none", "formation_energy_with_spin_orbit_eV_per_atom": -0.828, "band_gap_with_spin_orbit_eV": 2.09, "least_direct_gap_with_spin_orbit_eV": 2.09, "dimensions_of_bonding": 3, "is_polar": false, "nearest_neighbours_Å": {"Pb–Br": 2.95, "In–Br": 3.18}, "neighbours": {"Pb1": "6 Br (4 at 3.02 and 2 at 3.03 Å) [PbBr₆ octahedron]", "Pb2": "6 Br (2 at 2.95, 2 at 3.03 and 2 at 3.13 Å) [PbBr₆ octahedron, angles 87 to 94°]", "In": "6 Br (2 at 3.18, 1 at 3.20 and 3 at 3.39 Å) [InBr₆ trigonal prism]", "Br1": "3 Pb (1 at 3.03 and 2 at 3.13 Å) and 1 In at 3.39 Å", "Br2": "2 Pb at 2.95 Å and 1 In at 3.20 Å", "Br3": "2 Pb at 3.02 and 3.03 Å and 2 In at 3.18 and 3.39 Å"}, "lowest_mixture_of_other_formulas": [{"formula": "Pb2InBr5", "space_group": "P2_1/c", "share_of_atoms": 0.923, "formation_energy_eV_per_atom": -0.985, "structure_is_by_analogy": true}, {"formula": "InBr", "space_group": "Cmcm", "share_of_atoms": 0.077, "formation_energy_eV_per_atom": -0.741, "structure_is_from": "the Materials Project"}], "energy_above_that_mixture_meV_per_atom": 71}, "structure": {"cell": {"a": 16.006, "b": 8.644, "c": 7.567, "beta": 108.3}, "sites": [["Pb", "2a", 0, 0, 0], ["Pb", "4h", 0, 0.2593, 0.5], ["In", "4i", 0.2647, 0, 0.8365], ["Br", "4i", 0.1152, 0, 0.4039], ["Br", "4i", 0.3812, 0, 0.5615], ["Br", "8j", 0.1126, 0.2462, 0.9048]], "relaxed_in": "r²SCAN+rVV10", "before_relaxation": {"source": "a calculated one from the Open Quantum Materials Database", "space_group": "C2/m", "cell": {"a": 16.271, "b": 8.929, "c": 7.688, "beta": 109.05}, "sites": [["Pb", "2a", 0, 0, 0], ["Pb", "4h", 0, 0.2603, 0.5], ["In", "4i", 0.2693, 0, 0.8414], ["Br", "4i", 0.1108, 0, 0.4083], ["Br", "4i", 0.3845, 0, 0.5622], ["Br", "8j", 0.1141, 0.2353, 0.9034]]}}, "notes_on_the_results": {"notes": ["Through its 6 Br, Pb1 shares edges with 4 Pb and 2 In, and corners with 6 In. Through its 6 Br, Pb2 shares edges with 4 Pb and 2 In, and corners with 4 In. Through its 6 Br, In shares edges with 3 Pb and 2 In, and corners with 7 Pb.", "No moments survive from a start with parallel spins.", "The band gap is indirect, from Γ to the zone-boundary point k = (1, 0, 0). The least direct gap lies at Γ. Here k is in the reciprocal axes of the conventional cell."], "on_the_method": {"known_error": "On compounds with a large volume per atom in our tests, it missed measured formation enthalpies by 0.06 eV per atom and volumes by 1.7% on average. Its competing phases and elements may have used any of our builds. Put on one zero, their energies agreed within 0.13 meV per atom in nine of ten, but about one magnetic run in fifty ended in another state."}}, "run_times": {"relaxation_and_ground_state": ["The learned potential PET-MAD, first guess at the structure, which DFT may not use (13 atoms): 14 s on 4 vCPUs (Intel Xeon).", "r²SCAN+rVV10 single point, 2 runs (13 atoms): 9 s (16 k-points) and 27 s (24 k-points, spin-polarised) on 4 vCPUs (Intel Xeon).", "r²SCAN+rVV10 relaxation, 2 runs (13 atoms): 8 s (84 k-points, 2 steps) and 17 s (24 k-points, 8 steps) on 16 vCPUs (Intel Xeon).", "r²SCAN+rVV10 single point with band energies (13 atoms, 24 k-points, bands at 64 k-points): 17 s on 16 vCPUs (Intel Xeon).", "r²SCAN+rVV10 single point with band energies (13 atoms, 24 k-points, bands at 10 k-points): 15 s on 4 vCPUs (Intel Xeon).", "r²SCAN+rVV10+SOC single point with band energies, 2 runs (13 atoms, 16 k-points): 10 s (bands at 9 k-points) and 39 s (with a search for the band edges over many further k-points) on 16 vCPUs (Intel Xeon).", "Together these used 29 vCPU-minutes."]}}